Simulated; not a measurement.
{"formula": "NiNb4S8", "space_group": "P6_3/mmc", "property": "surface energy and work function", "of": {"face": "(0 0 0 1)", "termination": "half a plane of Ni, with 4 S at 1.44 Å beneath it as cut"}, "method": {"name": "r²SCAN on a slab", "program": "dft", "known_error": "In our r²SCAN tests on four faces of Fe and Ni, work functions were 0.25 to 1.0 eV too low, and Fe's mean surface energy matched measurement; other magnets' are untested."}, "notes": ["The slab was started in the crystal's magnetic order, and no other was tried at the face.", "The surface stress is rough: in our test on one face of a metal, it went from 0.8 to 1.9 N/m with the mesh and the thickness.", "The moments are sizes, for each element's outermost atoms, however deep those lie. Each is within a sphere whose radius is about 0.4 of its atom's shortest bond, so a change in that bond at the face changes the value by that alone.", "The cut leaves half of one plane on each side, and a face that ends in a whole plane can have very different values.", "The cut breaks 7.7 Ni–S (2.42 Å) and 2.6 Ni–Nb (3.00 Å) bonds per nm², for the two new faces together.", "The slab is bare and stoichiometric. A learned potential (PET-OMat) chose its cut and starting positions, from which r²SCAN relaxed it. A reconstruction may have been missed, and no other thickness was tried.", "The remaining notes are on the crystal's structure and ground state.", "Without a U, r²SCAN can turn an insulating sulfide or selenide with moments into a metal, as r²SCAN did GaV₄S₈ in our tests, though most such metals had no gap in HSE06 either.", "r²SCAN can give a metal moments that are too large, or that the real one lacks, and can choose the wrong order."], "values": {"surface_energy_J_per_m2": 0.46, "work_function_eV": 5.17, "tensile_surface_stress_averaged_over_directions_N_per_m": -0.3, "outer_atoms_move_out_from_slab_middle_A": {"Ni": -0.41}, "moment_within_spheres_of_topmost_atoms_μB": {"Ni": 0.88}, "their_moment_within_spheres_in_the_crystal_μB": {"Ni": 1.23}}, "structure": {"cell": {"a": 6.692, "c": 11.988}, "sites": [["Ni", "2a", 0, 0, 0], ["Nb", "2b", 0, 0, 0.25], ["Nb", "6h", 0.493, 0.986, 0.25], ["S", "4f", "1/3", "2/3", 0.1166], ["S", "12k", 0.1667, 0.3334, 0.6209]], "relaxed_in": "r²SCAN", "starting_structure": "a calculated one from the Materials Project", "slab": {"atoms": 52, "thickness_A": 12.0, "surface_cell": {"a": 6.69, "b": 11.59, "gamma": 90.0}}}, "ground_state": {"method": "r²SCAN", "program": "dft", "energy_above_hull_meV_per_atom": 0, "magnetic_order": "ferromagnetic"}, "notes_on_the_results": {"notes": ["Another cut of this face gives 0.49 J/m², as the mean of its two sides."]}, "run_times": {"this_property": ["The learned potential PET-OMat, first guess at the structure, which DFT may not use (26 atoms): 8 s on 4 vCPUs (Intel Xeon).", "The learned potential PET-OMat, screening and relaxations of candidate slabs, 4 runs: from 70 s (at most 96 atoms, 1 face) to 7.5 min (at most 154 atoms, 9 faces) on 16 vCPUs, summing to 12 min.", "r²SCAN relaxation in a fixed cell, 4 runs (spin-polarised, cell with vacuum): from 37 s (26 atoms, 36 k-points, 4 steps) to 5.7 min (52 atoms, 18 k-points, 8 steps) on 16 vCPUs (AMD EPYC), summing to 12 min.", "r²SCAN single point, 8 runs (spin-polarised): from 44 s (26 atoms, 486 k-points) to 4.5 min (52 atoms, 36 k-points, cell with vacuum) on 16 vCPUs (AMD EPYC), summing to 19 min.", "Together these used 12 vCPU-hours.", "These runs were for 4 cuts of its faces together."]}}